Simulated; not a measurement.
{"formula": "BaSr7Ca5", "space_group": "Imm2", "property": "plasma frequency and Fermi velocity", "method": {"name": "r²SCAN", "program": "The DFT code and BoltzTraP2 26.3.1", "known_error": "In our tests on 28 metals, its plasma frequencies missed the measured ones by 13% in the median and were mostly too high, most of all in the magnets Fe and FeSn, at 1.7 and 2.6 times the measured."}, "notes": ["BoltzTraP2 interpolated the bands from 1106 irreducible k-points. The sums over the Fermi surface are at 300 K, without spin–orbit coupling. The plasma frequency is Drude's, unscreened. All electrons are taken to have one mean free path λ, which isn't calculated. Correlations that make electrons heavier are left out.", "These are the figures of the magnetic order that is given, and can change much with that order."], "caution": "The crystal's structure or ground state is in some doubt; see the notes after the results.", "structure": {"cell": {"a": 7.63, "b": 13.557, "c": 13.754}, "sites": [["Ba", "2a", 0, 0, 0], ["Sr", "2a", 0, 0, 0.3479], ["Sr", "2a", 0, 0, 0.6408], ["Sr", "2b", 0, 0.5, 0.2696], ["Sr", "4d", 0, 0.2983, 0.4954], ["Sr", "4d", 0, 0.3489, 0.9929], ["Ca", "2b", 0, 0.5, 0.7211], ["Ca", "8e", 0.2497, 0.2543, 0.7435]], "relaxed_in": "r²SCAN", "starting_structure": "a calculated one from the Alexandria database"}, "values": {"plasma_frequency_eV": 1.42, "rms_fermi_velocity_1e5_m_per_s": 2.15, "resistivity_times_mean_free_path_1e-16_ohm_m2": 58.5, "lowest_plasma_frequency_eV": 1.0, "highest_plasma_frequency_eV": 1.68, "resistivity_times_mean_free_path_along_best_axis_1e-16_ohm_m2": 45.0, "resistivity_times_mean_free_path_along_worst_axis_1e-16_ohm_m2": 103}, "ground_state": {"method": "r²SCAN", "program": "dft", "energy_above_hull_meV_per_atom": 49, "magnetic_order": "ferromagnetic", "kind_of_order_is_decided_in_this_method": false}, "notes_on_the_results": {"notes": ["The plasma frequency is 1.68 eV along b, 1.48 along a and 1.00 along c, with a root mean square of 1.42.", "The resistivity times λ is 45.0 × 10⁻¹⁶ Ω m² along b, 51.6 along a and 103 along c, with a harmonic mean of 58.5.", "The mean plasma frequency is 1.04 eV for the majority spin and 0.96 eV for the minority spin, which add in squares. In these sums the two spins have 0.52 and 0.39 states per eV and atom, with root-mean-square velocities of 2.10 and 2.23 × 10⁵ m/s. With one relaxation time, the current's spin polarisation is 8%, in favour of the majority spin.", "The remaining notes are on the crystal's structure and ground state.", "The magnetic order is undecided, since no order with opposed spins was tried. DFT often gives a metal weak moments that the real one lacks, so this one's may not be real."]}, "run_times": {"this_property": ["r²SCAN single point with band energies, 10 runs (13 atoms, 144 k-points, spin-polarised): from 2.8 min (bands at 25 k-points) to 6.5 min (bands at 320 k-points) on 16 vCPUs (AMD EPYC), summing to 46 min.", "BoltzTraP2, band interpolation and Boltzmann transport, 5 runs (13 atoms, 23 bands): from 5 s (25 irreducible k-points) to 10 s (1,106 irreducible k-points) on 4 vCPUs (AMD EPYC), summing to 30 s.", "Together these used 12 vCPU-hours."]}}